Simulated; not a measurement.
{"formula": "RbAuSe", "space_group": "Pmma", "property": "spin–orbit splittings at the band edges", "method": {"name": "r²SCAN with spin–orbit coupling", "program": "dft", "known_error": "In our tests on 11 semiconductors with no atom heavier than tellurium, r²SCAN's split-off energies were typically 5% under the measured ones (in Carrier and Wei, arXiv:cond-mat/0403409), while its gaps are usually too narrow, and its spin splittings have had only one test against measurement (Sakano et al., arXiv:1205.3005)."}, "notes": ["The bands, and so the gap, were made self-consistent with spin–orbit coupling, with no atom moved.", "The crystal has an inversion, which with time reversal keeps every level twofold, so no band's spins are split.", "Coordinates of k are in the reciprocal axes of the conventional cell.", "The remaining notes are on the crystal's structure and ground state.", "The gap in r²SCAN+rVV10 is typically 20 to 30% too narrow, by our tests.", "With spin–orbit coupling a gap in r²SCAN+rVV10 is usually too narrow, so it needn't be nearer the real one than the gap without."], "structure": {"cell": {"a": 5.745, "b": 4.733, "c": 6.86}, "sites": [["Rb", "2e", 0.25, 0, 0.3145], ["Au", "2b", 0, 0.5, 0], ["Se", "2f", 0.25, 0.5, 0.7087]], "relaxed_in": "r²SCAN+rVV10", "starting_structure": "a calculated one from the Alexandria database"}, "values": {"r²SCAN_gap_without_the_coupling_eV": 1.48, "r²SCAN_gap_with_the_coupling_eV": 1.31, "valence_top_at": "zone-boundary point k = (0, 0, 0.5)", "conduction_bottom_at": "Γ", "valence_spin_splitting_meV": 0, "valence_spin_splitting_coefficient_α_eV_Å": 0, "conduction_spin_splitting_meV": 0, "conduction_spin_splitting_coefficient_α_eV_Å": 0}, "ground_state": {"method": "r²SCAN+rVV10", "program": "dft", "energy_above_hull_meV_per_atom": 5, "magnetic_order": "none"}, "notes_on_the_results": {"notes": ["Without the coupling, neither edge is a threefold level that lies clear of the other bands, so no split-off energy is given.", "The remaining notes are on the crystal's structure and ground state.", "The crystal lies 5 meV per atom above another structure of this formula, a measured one (COD 8103428) in space group Cmcm."]}, "run_times": {"this_property": ["r²SCAN single point, 2 runs (6 atoms): 5 s (48 k-points) and 11 s (200 k-points) on 4 vCPUs (Intel Xeon).", "r²SCAN single point with band energies, 2 runs (6 atoms, 48 k-points): 9 s (bands at 27 k-points) and 19 s (bands at 91 k-points) on 4 vCPUs (Intel Xeon).", "r²SCAN+SOC single point with band energies (6 atoms, 48 k-points, with a search for the band edges over many further k-points): 10 s on 16 vCPUs (Intel Xeon).", "Together these used 5.6 vCPU-minutes."]}}